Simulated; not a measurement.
{"title": "GeCl₂ leaving (*Ge)₂GeCl₂, on Ge(111), with one Cl on each top Ge atom (after 1 HCl)", "sort": "desorption of a product", "process": "chemical etching, by neutral molecules or atoms in a vacuum, with no ions, light or solvent", "equation": "(*Ge)₂GeCl₂ → the surface without it + GeCl₂(g)", "notation": "A star marks an atom that is bound to the rest of the solid, a dot a dangling bond, and (g) one molecule or atom in the gas.", "surface": "Ge(111), with one Cl on each top Ge atom. The surface had already been through (*Ge)₃GeCl + HCl(g) → (*Ge)₂GeCl₂ + *GeH. Each earlier step gave the lowest such product that a search found, whatever its barrier.", "series": [{"series": "A surface atom desorbs with its end groups (the atom's end groups: Cl₂; the atom's bonds to the solid: 2; the earlier steps: 1 × HCl; what leaves with it: Cl₂)", "what_changes": "the surface and its site", "here": "Ge(111), with one Cl on each top Ge atom; site 1; (*Ge)₂GeCl₂"}, {"series": "A surface atom desorbs with its end groups (the surface: Ge(111), with one X on each top Ge atom; the site: 1; the atom's end groups: X₂; the atom's bonds to the solid: 2; the earlier steps: 1 × HX; what leaves with it: X₂)", "what_changes": "the halogen X", "here": "Cl"}], "method": {"slab": "The slab was cut from the bulk crystal, with 3 bilayers and an H-capped back. The lowest bilayer and its H are held. For this record DFT relaxed all but the 27 held atoms of the slab's 74 (Ge₅₄H₁₀Cl₁₀), in a periodic cell of 12.00 by 12.00 Å at 120° (1.25 nm²) that is 27.5 Å high.", "dft": "Plane-wave PAW DFT, with a cutoff of 510 eV (around which the plane waves fade out), a 2×2 mesh of k-points shifted from Γ by 0.5 and 0.5 of a step, Gaussian smearing of 0.01 eV and a dipole correction. Each gas is one molecule in a box, at the same cutoff. Structures were converged on r²SCAN+rVV10's own forces, to 0.03 eV/Å unless a doubt says otherwise, by our optimiser, in which a learned potential only chooses the next point. Each energy is then a single point with a search for lower electronic states, magnetic ones included. The values in HSE06-D3(BJ), rev-vdW-DF2 and RPBE are such single points on r²SCAN+rVV10's structures, and not those methods' own minima or saddles. RPBE has no dispersion term, so can put a state that dispersion binds, as it does a large adsorbed molecule, far too high.", "search": "Paths were searched with the potential PET-MAD (PET-MAD-S 1.6, learned from r²SCAN without spin), with D3(BJ) added. From 2 choices of reacting atoms it relaxed 95 poses with the bonds half made, tried to climb from 2 of them to saddles, and drove the bonds from 10 other starts, and found 12 paths, repeats included. The choices were of these sorts: directly; with its two neighbours drawn together. 4 of the lowest paths were then tried in DFT. The record gives the lowest, preferring those without side reactions. Each saddle has a negative curvature in DFT, and was followed down on both sides. A lower path, or another reaction altogether, may exist. Beside those counts, a second search from 23 new starts, with another learned potential, offered DFT two further paths. The lowest product was also sought by a second search, from new starts.", "zero_point_terms": "They are harmonic, from the vibrations of 11 atoms at and around the reacting bonds, with all the others held."}, "known_errors": ["Against seven measured activation energies of eliminations from silanes, halodisilanes and germanes in the gas, r²SCAN+rVV10 with zero-point terms was off by 0.18 eV on average (8%), and missed our mark on the changes between like reactions (0.28 eV off, or about 100% of their mean size). On those molecules ωB97M-V (7%) and CCSD(T) (5%) met our marks. Taking SiF₂, SiCl₂, GeCl₂ or GeBr₂ out of a whole dimer on a perfect (100) terrace needed about twice the energy that their measured desorption temperatures imply (2.1 eV or 93% more, for an assumed prefactor of 10¹⁴ per second), which missed our mark, so a real face probably loses them by another route.", "In a random 44 steps with a whole barrier, a harder search from another seed moved that by a mean 0.04 eV (3%), and lowered no highest saddle by over 0.05 eV, but in two it found only a barrier 0.3 or 0.5 eV (5 or 48%) higher. Of eight with a partial or stray path, it lowered one by 1.05 eV (75% of those barriers' mean). Of 11 with no barrier, it gave a saddle in one. ", "Energies are electronic ones, extrapolated to no smearing, with no zero-point, thermal or entropy terms and no spin–orbit coupling. They hold for this slab and coverage, and the slab's size wasn't varied for this case.", "A surface that earlier steps prepared may not be in its lowest form. "], "doubts": ["Some of these results are doubtful; see the notes after them."], "reacting_bonds": {"mechanism_searched": "The reacting Ge atom and its Cl₂ are drawn away from every atom that holds them.", "site_and_mechanism": "directly", "bonds_to_break": ["Ge46–Ge37", "Ge46–Ge40"]}, "outcome": "One saddle was found on the path. The step's largest rise is from the surface before the step to the products apart.", "values": [{"quantity": "barrier", "definition": "The energy of the saddle less that of the surface before the step.", "eV": {"r²SCAN+rVV10": 1.0, "HSE06-D3(BJ)": 1.17, "rev-vdW-DF2": 0.38, "RPBE": 0.12}, "agreement": "The slab's 3 methods with dispersion span 0.79 eV, or 79% of r²SCAN+rVV10's value.", "zero_point_term_to_add_eV": {"r²SCAN+rVV10": -0.05}}, {"quantity": "reverse barrier", "definition": "The energy of the saddle less that of the path's end.", "eV": {"r²SCAN+rVV10": 0.22, "HSE06-D3(BJ)": 0.26, "rev-vdW-DF2": 0.31, "RPBE": 0.51}, "agreement": "The slab's 3 methods with dispersion span 0.09 eV, or 41% of r²SCAN+rVV10's value.", "zero_point_term_to_add_eV": {"r²SCAN+rVV10": 0.01}}, {"quantity": "largest rise", "definition": "Each method's own largest rise from one state to a later one, between the reactants and the products, among the states that it calculated. In r²SCAN+rVV10 it's from the surface before the step to the products apart.", "eV": {"r²SCAN+rVV10": 1.3, "HSE06-D3(BJ)": 1.58, "rev-vdW-DF2": 0.51, "RPBE": 0.12}, "agreement": "The slab's 3 methods with dispersion span 1.07 eV, or 82% of r²SCAN+rVV10's value.", "zero_point_term_to_add_eV": {"r²SCAN+rVV10": -0.08}}, {"quantity": "reaction energy", "definition": "The energy of the products apart less that of the surface before the step. It's negative where the step releases energy. The surface after is the lowest of 2 relaxed forms.", "eV": {"r²SCAN+rVV10": 1.3, "HSE06-D3(BJ)": 1.58, "rev-vdW-DF2": 0.51, "RPBE": -0.92}, "agreement": "The slab's 3 methods with dispersion agree on the sign, and span 1.07 eV, or 82% of r²SCAN+rVV10's value. RPBE, without dispersion, has the opposite sign to r²SCAN+rVV10.", "zero_point_term_to_add_eV": {"r²SCAN+rVV10": -0.08}}, {"quantity": "reaction energy before anything leaves", "definition": "The energy of the path's end less that of the surface before the step.", "eV": {"r²SCAN+rVV10": 0.79, "HSE06-D3(BJ)": 0.91, "rev-vdW-DF2": 0.07, "RPBE": -0.38}, "agreement": "The slab's 3 methods with dispersion agree on the sign, and span 0.84 eV, or 106% of r²SCAN+rVV10's value. RPBE, without dispersion, has the opposite sign to r²SCAN+rVV10.", "zero_point_term_to_add_eV": {"r²SCAN+rVV10": -0.06}}, {"quantity": "desorption energy of what leaves", "definition": "The energy of the products apart less that of the path's end. It includes the surface's relaxation afterwards, and no barrier to it was searched for.", "eV": {"r²SCAN+rVV10": 0.52, "HSE06-D3(BJ)": 0.67, "rev-vdW-DF2": 0.43, "RPBE": -0.53}, "agreement": "The slab's 3 methods with dispersion agree on the sign, and span 0.24 eV, or 46% of r²SCAN+rVV10's value. RPBE, without dispersion, has the opposite sign to r²SCAN+rVV10.", "zero_point_term_to_add_eV": {"r²SCAN+rVV10": -0.02}}], "rate_constants": {"about": "log₁₀ of rates in s⁻¹ over one saddle at one site, by harmonic transition-state theory. Each takes its method's energies, and r²SCAN+rVV10's quantum vibrations of the atoms that the zero-point terms cover, with those under 50 cm⁻¹ raised to that. The spread is that of the methods with dispersion. It isn't the whole error, since tunnelling, other paths, anharmonic motion and the other atoms' entropy are left out. None is given where a barrier is too low for the theory, or from a molecule that the method binds by under 3kT. They haven't been checked against measurements, and aren't rates of growth or etching.", "tables": [{"of": "From the surface before the step over the saddle. The products lie above this saddle, so the whole step can be far slower.", "rates": [{"celsius": 25, "log10_per_second": {"r²SCAN+rVV10": -2.3, "HSE06-D3(BJ)": -5.0, "rev-vdW-DF2": 8.2, "RPBE": null}, "spread_in_decades": 13.2}, {"celsius": 250, "log10_per_second": {"r²SCAN+rVV10": 4.9, "HSE06-D3(BJ)": 3.4, "rev-vdW-DF2": 10.9, "RPBE": null}, "spread_in_decades": 7.5}, {"celsius": 600, "log10_per_second": {"r²SCAN+rVV10": 8.8, "HSE06-D3(BJ)": 7.9, "rev-vdW-DF2": null, "RPBE": null}}]}, {"of": "Backwards from the path's end over the saddle.", "rates": [{"celsius": 25, "log10_per_second": {"r²SCAN+rVV10": 7.9, "HSE06-D3(BJ)": 7.2, "rev-vdW-DF2": 6.4, "RPBE": null}, "spread_in_decades": 1.5}, {"celsius": 250, "log10_per_second": {"r²SCAN+rVV10": 9.5, "HSE06-D3(BJ)": 9.1, "rev-vdW-DF2": 8.6, "RPBE": null}, "spread_in_decades": 0.9}, {"celsius": 600, "log10_per_second": {"r²SCAN+rVV10": 10.4, "HSE06-D3(BJ)": 10.1, "rev-vdW-DF2": 9.9, "RPBE": null}, "spread_in_decades": 0.5}]}]}, "notes": ["A separate search over sites and conformers found no product of this equation alone that lies more than 0.05 eV below this path's.", "HSE06-D3(BJ)'s values are less sure, since the program warned of the saddle and the surface after the step (gap may close)."], "states": {"about": "All of these are r²SCAN+rVV10's, unless a key names another method. An atom's number is its place in the cell, and a bonded neighbour is any atom within about 1.3 times the sum of the covalent radii, which at a saddle can be a mere contact. Energies count from the surface before the step, with any arriving gas far away. An imaginary wavenumber is from DFT's curvature along a direction that the optimiser's model gave, so its size is a lower limit. Bader's charges are left out where their basins were doubtful, and on a slab with covalent bonds between like atoms, where their signs can mislead. Löwdin's are on another scale, and are too positive by the electrons that their orbitals miss, as their mean shows. A slab's gap and edges are those of the whole thin slab at its k-points, surface states and underside included, so they aren't the material's own. Those points omit Γ, so they can overstate even the slab's gap, and serve only to compare states. Where a molecule has no bound empty level, its LUMO is a state of its box. The dipole is the whole cell's, and is positive where its positive end is on top.", "in_order": [{"state": "the surface before the step", "is": "a minimum", "energy_eV": 0.0, "lengths_Å": {"Ge46–Ge37": 2.47, "Ge46–Ge40": 2.47}, "bonded_neighbours_Å": {"Ge37": "Ge52 2.43, Ge47 2.45, Ge46 2.47, Ge28 2.49", "Ge40": "Ge49 2.43, Ge50 2.45, Ge46 2.47, Ge31 2.49", "Ge46": "Cl73 2.15, Cl64 2.15, Ge40 2.47, Ge37 2.47"}, "loewdin_charges_e": {"Ge37": -0.04, "Ge40": -0.04, "Ge46": 0.55, "mean of all atoms": 0.03}, "gap_eV": {"r²SCAN+rVV10": 1.4, "HSE06-D3(BJ)": 1.78}, "band_edges_from_the_vacuum_eV": {"r²SCAN+rVV10": {"highest_filled": -6.31, "lowest_empty": -4.91}, "HSE06-D3(BJ)": {"highest_filled": -6.56, "lowest_empty": -4.78}}, "dipole_e_Å": -1.16}, {"state": "the path's start", "is": "a minimum", "energy_eV": 0.0, "lengths_Å": {"Ge46–Ge37": 2.47, "Ge46–Ge40": 2.47}}, {"state": "the saddle", "is": "a saddle", "energy_eV": 1.0, "lengths_Å": {"Ge46–Ge37": 3.19, "Ge46–Ge40": 3.2}, "imaginary_wavenumber_per_cm": 64, "bonded_neighbours_Å": {"Ge37": "Ge52 2.44, Ge47 2.44, Ge28 2.49", "Ge40": "Ge49 2.44, Ge50 2.44, Ge31 2.47", "Ge46": "Cl64 2.18, Cl73 2.19"}, "loewdin_charges_e": {"Ge37": -0.05, "Ge40": -0.03, "Ge46": 0.53, "mean of all atoms": 0.03}, "gap_eV": {"r²SCAN+rVV10": 0.33, "HSE06-D3(BJ)": 0.38}, "dipole_e_Å": -1.21}, {"state": "the path's end", "is": "a minimum", "energy_eV": 0.79, "lengths_Å": {"Ge46–Ge37": 4.1, "Ge46–Ge40": 3.2}, "bonded_neighbours_Å": {"Ge37": "Ge47 2.45, Ge28 2.47, Ge52 2.56", "Ge40": "Ge50 2.46, Ge31 2.50, Ge49 2.53", "Ge46": "Cl64 2.17, Cl73 2.20"}, "loewdin_charges_e": {"Ge37": -0.04, "Ge40": 0.01, "Ge46": 0.55, "mean of all atoms": 0.03}, "gap_eV": {"r²SCAN+rVV10": 0.38, "HSE06-D3(BJ)": 0.56}, "dipole_e_Å": -1.23}, {"state": "the surface after the step", "is": "a minimum", "bonded_neighbours_Å": {"Ge37": "Ge47 2.45, Ge28 2.47, Ge52 2.55", "Ge40": "Ge50 2.45, Ge31 2.46, Ge49 2.53"}, "loewdin_charges_e": {"Ge37": -0.02, "Ge40": 0.01, "mean of all atoms": 0.03}, "gap_eV": {"r²SCAN+rVV10": 0.37, "HSE06-D3(BJ)": 0.55}, "band_edges_from_the_vacuum_eV": {"r²SCAN+rVV10": {"highest_filled": -6.33, "lowest_empty": -5.96}, "HSE06-D3(BJ)": {"highest_filled": -6.52, "lowest_empty": -5.97}}, "dipole_e_Å": -1.13}, {"state": "the leaving gas", "is": "a molecule of GeCl₂", "bonded_neighbours_Å": {"Ge46": "Cl73 2.18, Cl64 2.18"}, "loewdin_charges_e": {"Ge46": 0.61, "mean of all atoms": 0.05}, "homo_lumo_gap_eV": {"r²SCAN+rVV10": 3.62, "HSE06-D3(BJ)": 4.37}}]}, "structures": {"about": "Positions in Å of the reacting groups and the atoms that hold them, with the vacuum along +z. The minima and saddles are r²SCAN+rVV10's. The slab is periodic in its plane, so two bonded atoms may be printed a cell apart.", "the path's start": "Ge28 2.05 8.07 11.70; Ge31 5.96 8.07 11.70; Ge37 1.99 8.17 14.18; Ge40 6.03 8.18 14.19; Ge46 4.01 7.63 15.50; Ge47 1.91 10.52 14.85; Ge49 8.02 6.98 14.88; Ge50 6.11 10.53 14.86; Ge52 -0.01 6.98 14.88; Cl64 4.01 9.02 17.14; Cl73 4.02 5.88 16.75", "the saddle": "Ge28 2.03 8.06 11.71; Ge31 5.98 8.06 11.70; Ge37 2.14 8.05 14.20; Ge40 5.91 8.06 14.17; Ge46 4.03 7.90 16.76; Ge47 1.98 10.42 14.76; Ge49 7.98 6.96 14.85; Ge50 6.02 10.43 14.76; Ge52 0.05 6.97 14.85; Cl64 4.00 8.46 18.86; Cl73 3.99 5.74 17.11", "the path's end": "Ge28 2.03 8.08 11.68; Ge31 5.95 8.10 11.69; Ge37 2.45 8.01 14.11; Ge40 5.67 8.13 14.17; Ge46 5.03 7.79 17.29; Ge47 2.10 10.33 14.79; Ge49 7.83 6.98 14.79; Ge50 5.98 10.49 14.78; Ge52 0.23 6.98 14.84; Cl64 5.36 8.18 19.40; Cl73 3.55 6.17 17.42"}, "notes_on_the_results": {"doubts": ["The layer is crowded, with a Cl of the reacting atom 3.12 Å from another atom's, and the energies include that strain or its relief."]}, "run_times": ["search for the lowest product with the learned potential PET-MAD and D3(BJ), 2 runs (74 atoms): 132 to 176 s each on 16 vCPUs (AMD EPYC, Intel Xeon).", "r²SCAN+rVV10 relaxation, with the learned potential PET-MAD choosing the steps, 7 runs (71 to 74 atoms): 53 to 220 s each on 16 vCPUs (AMD EPYC, AMD EPYC 9755, Intel Xeon).", "r²SCAN+rVV10 single point, with a search for lower electronic states, 11 runs (71 to 74 atoms): 124 to 1,783 s each on 16 vCPUs (AMD EPYC, Intel Xeon).", "r²SCAN+rVV10 relaxation of a molecule in the DFT code, with the learned potential PET-MAD choosing the steps, 2 runs (2 to 3 atoms): 11 to 43 s each on 8 vCPUs (AMD EPYC, Intel Xeon).", "r²SCAN+rVV10 single point of a molecule in the DFT code, with a search for lower electronic states, 2 runs (2 to 3 atoms): 14 to 28 s each on 8 vCPUs (AMD EPYC, Intel Xeon).", "relaxations with the learned potential PET-MAD and D3(BJ) (74 atoms): 105 s on 8 vCPUs (AMD EPYC).", "search for the step's paths with the learned potential PET-MAD and D3(BJ) (74 atoms): 678 s on 16 vCPUs (AMD EPYC).", "starts for a second search with the learned potential PET-MAD and D3(BJ) (74 atoms): 127 s on 8 vCPUs (AMD EPYC).", "searches for saddles and their ends with a learned potential, and not DFT (74 atoms): 29 s on one shared H100.", "single points on a second search's paths with the learned potential PET-MAD and D3(BJ) (74 atoms): 36 s on 4 vCPUs (AMD EPYC).", "r²SCAN+rVV10 search for saddles and their ends in the DFT code, with the learned potential PET-MAD choosing the steps (74 atoms): 3,977 s on 16 vCPUs (Intel Xeon).", "first guesses at the step's saddles with the learned potential PET-MAD and D3(BJ) (74 atoms): 95 s on 16 vCPUs (Intel Xeon).", "relaxations with a learned potential, and not DFT (71 atoms): 5 s on one shared H100.", "checks of the proposed structures with the learned potential PET-MAD and D3(BJ) (74 atoms): 32 s on 8 vCPUs (AMD EPYC).", "rev-vdW-DF2 single point of a molecule in the DFT code, with a search for lower electronic states (3 atoms): 21 s on 8 vCPUs (Intel Xeon).", "RPBE single point of a molecule in the DFT code, with a search for lower electronic states (3 atoms): 7 s on 8 vCPUs (AMD EPYC).", "HSE06-D3(BJ) single point of a molecule in the DFT code, with a search for lower electronic states (3 atoms): 22 s on 8 vCPUs (Intel Xeon).", "rev-vdW-DF2 single point, with a search for lower electronic states (74 atoms): 159 s on 16 vCPUs (Intel Xeon).", "RPBE single point, with a search for lower electronic states (74 atoms): 98 s on 16 vCPUs (AMD EPYC).", "HSE06-D3(BJ) single point, with a search for lower electronic states (74 atoms): 812 s on 16 vCPUs (Intel Xeon).", "rev-vdW-DF2 single points on 3 structures in the DFT code, with a search for lower electronic states (74 atoms): 391 s on 16 vCPUs (AMD EPYC).", "RPBE single points on 3 structures in the DFT code, with a search for lower electronic states (74 atoms): 938 s on 16 vCPUs (Intel Xeon).", "HSE06-D3(BJ) single points on 3 structures in the DFT code, with a search for lower electronic states (74 atoms): 9,813 s on 16 vCPUs (Intel Xeon).", "r²SCAN+rVV10 force constants by finite differences in the DFT code, 4 runs (71 to 74 atoms): 628 to 1,952 s each on 16 vCPUs (AMD EPYC, Intel Xeon).", "r²SCAN+rVV10 force constants by finite differences in the DFT code (3 atoms): 35 s on 8 vCPUs (AMD EPYC)."]}